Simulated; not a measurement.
{"formula": "Y3Ru2Si3", "space_group": "Cmcm", "property": "Mössbauer parameters", "of": {"nucleus": "99Ru"}, "method": {"name": "r²SCAN", "program": "dft", "known_error": "In our tests its isomer shifts missed 11 measured ones by 0.06 mm/s on average, of a range of 1.9."}, "notes": ["The parameters are for atoms at rest. Velocities are for the γ ray of 89.4 keV. The coupling is eQVzz, for the excited level's tabulated quadrupole moment Q of +231 mb (Stone, IAEA, INDC(NDS)-0833, 2021).", "The isomer shift is against Ru metal, from the density at the nucleus by a straight line that is fitted to the measured shifts of 11 sites. Four of those are complex ions, which we calculated in salts of our own choice. We haven't compared this nucleus's calculated couplings with measured ones."], "values": {"sites": {"Ru": {"isomer_shift_mm_per_s": -0.26, "quadrupole_coupling_mm_per_s": -0.4, "Vzz_1e21_V_per_m2": -5.18, "asymmetry": 0.36, "Vzz_axis": "at 63° to its shortest bond (to Si)"}}}, "structure": {"cell": {"a": 4.171, "b": 10.724, "c": 13.792}, "sites": [["Y", "4c", 0, 0.1412, 0.25], ["Y", "8f", 0, 0.422, 0.1136], ["Ru", "8f", 0, 0.2865, 0.5805], ["Si", "4c", 0, 0.8278, 0.25], ["Si", "8f", 0, 0.121, 0.0389]], "relaxed_in": "r²SCAN", "starting_structure": "a guess, made by putting other elements into a known structure and scaling its cell"}, "ground_state": {"method": "r²SCAN", "program": "dft", "energy_above_hull_meV_per_atom": 0, "magnetic_order": "none"}, "notes_on_the_results": {"notes": ["By Löwdin's projections, Ru's d orbitals hold 7.50 electrons, and dxy + dx²−y² − (dxz + dyz)/2 − dz² is −0.11, with z along the axis of Vzz. These counts move charge from anions to cations, so they compare only between sites with like neighbours, and to about 0.03 electron. A positive imbalance makes Vzz more positive, but uneven p orbitals, which aren't counted, often outweigh it."]}, "run_times": {"this_property": ["r²SCAN single point with electric field gradients, 2 runs (16 atoms): 11 s (288 k-points) and 17 s (648 k-points) on 16 vCPUs (AMD EPYC).", "r²SCAN single point (16 atoms, 288 k-points): 14 s on 16 vCPUs (AMD EPYC).", "Together these used 11 vCPU-minutes."]}}